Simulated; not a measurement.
{"formula": "Y2Zn2InAl", "space_group": "Cm", "property": "magnetic moments under pressure", "method": {"name": "r²SCAN, from cells of slightly less and more volume with the shape and atoms relaxed, at 0 K", "program": "dft", "known_error": "In our tests of r²SCAN on three strongly magnetic metals, the net moment's fall with pressure was within 12% of the measured one in two of them, but three times too small in YFe₂, and in 29 crystals whose d ln m/d ln V was 1 or more, another meta-GGA found no magnetic order in half, and typically differed by a factor of two in the rest."}, "caution": "Some of these results are doubtful; see the notes after them.", "structure": {"cell": {"a": 10.656, "b": 4.533, "c": 7.224, "beta": 132.02}, "sites": [["Y", "2a", 0, 0, 0], ["Y", "2a", 0.0109, 0, 0.5123], ["Zn", "2a", 0.3282, 0, 0.0512], ["Zn", "2a", 0.3484, 0, 0.6313], ["In", "2a", 0.6721, 0, 0.4023], ["Al", "2a", 0.6758, 0, 0.9456]], "relaxed_in": "r²SCAN", "starting_structure": "a calculated one from the Open Quantum Materials Database"}, "values": {"log_moment_slope_with_log_volume": -3.77, "hydrostatic_bulk_modulus_GPa": 70.1}, "ground_state": {"method": "r²SCAN", "program": "dft", "energy_above_hull_meV_per_atom": 30, "magnetic_order": "ferromagnetic", "kind_of_order_is_decided_in_this_method": false}, "notes_on_the_results": {"notes": ["With 2% less and more volume (steps of 0.02 in ln V), and the shape and atoms relaxed, in the same magnetic order, the pressure changes by +1.46 and −1.34 GPa, which is a bulk modulus of 70.1 GPa. Each 1% of volume changes a by 0.35%, b by 0.23% and c by 0.47%, and the angles too.", "The integral of the spin density's size, which is 0.05 μB per atom, changes by +6.15% when squeezed and by −8.94% when stretched, so d ln m/d ln V is −3.77. The net moment changes by +0.020 and −0.026 μB per formula unit.", "Its elastic constants didn't settle whether the structure is mechanically stable, and these results are for it with its symmetry kept.", "The remaining notes are on the crystal's structure and ground state.", "DFT often gives a metal weak moments that the real one lacks, so this one's may not be real."]}, "run_times": {"this_property": ["r²SCAN relaxation in a fixed cell, 9 runs (6 atoms, 756 k-points, spin-polarised): from 48 s (4 steps) to 1.9 min (6 steps) on 16 vCPUs (AMD EPYC), summing to 9.9 min."]}}